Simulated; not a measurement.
{"formula": "Sr2VN3", "space_group": "Cmcm", "property": "band gap", "method": {"name": "HSE06, without phonons or spin–orbit coupling, but for the values that name the coupling", "program": "dft", "known_error": "In our tests on 150 semiconductors to which it gave 1 to 4 eV, HSE06 missed the measured gap by 0.3 eV on average, and was up to about 1 eV too narrow in ionic ones."}, "notes": ["Coordinates of k are in the reciprocal axes of the conventional cell."], "structure": {"cell": {"a": 11.397, "b": 6.269, "c": 5.662}, "sites": [["Sr", "8g", 0.15, 0.2712, 0.25], ["V", "4c", 0, 0.8166, 0.25], ["N", "4a", 0, 0, 0], ["N", "8g", 0.1337, 0.6712, 0.25]], "relaxed_in": "r²SCAN", "starting_structure": "a guess, made by putting other elements into a known structure and scaling its cell"}, "values": {"band_gap_eV": 1.79, "gap_type": "indirect", "valence_top_at": "Γ", "conduction_bottom_at": "zone-boundary point k = (1, 0, 0)", "least_direct_gap_eV": 1.92, "least_direct_gap_at": "Γ", "band_gap_with_spin_orbit_eV": 1.79}, "ground_state": {"method": "r²SCAN", "program": "dft", "energy_above_hull_meV_per_atom": 84, "band_gap_eV": 1.13, "magnetic_order": "none"}, "notes_on_the_results": {"notes": ["Spin–orbit coupling doesn't change the gap in r²SCAN on this structure, and so is taken not to change HSE06's.", "The remaining notes are on the crystal's structure and ground state.", "The crystal's relaxation began in space group Cmc2_1 with 12 atoms in the primitive cell, and ended within 0.03 Å of the higher symmetry of space group Cmcm.", "The crystal lies 84 meV per atom above another structure of this formula, one from the Materials Project in space group C2/c."]}, "run_times": {"this_property": ["HSE06 single point with band energies (12 atoms, 90 k-points, bands at 6 k-points): 18 s on 16 vCPUs (AMD EPYC).", "r²SCAN+SOC single point with band energies (12 atoms, 48 k-points, with a search for the band edges over many further k-points): 12 s on 16 vCPUs (AMD EPYC).", "Together these used 8.0 vCPU-minutes.", "Of these, the runs added for a study of the band edges with spin–orbit coupling (methods run: r²SCAN+SOC) used 3.2 vCPU-minutes.", "A calculation may also rest on runs that weren't added for it."]}}